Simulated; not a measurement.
{"formula": "Sc6Se2S3", "space_group": "C2/m", "property": "Bader charges", "method": {"name": "r²SCAN, with Bader's analysis of the density", "program": "our DFT code", "known_error": "In our tests on over 100 crystals, our DFT code's and VASP's mean charges of an element differed by 0.01 e in the median, and by about 0.3 e at most, in perchlorates, where our DFT code's match a calculation with all the electrons."}, "notes": ["A Bader charge is not an oxidation state: in a salt it's usually smaller, and in an alloy it also counts how the atoms share the space.", "Our own script averages the atoms' charges, and gives any maximum of the density on a bond between two like atoms of a non-metal or metalloid to those atoms.", "Electrons between the atoms, as in an electride, count as an atom's unless the density has a maximum there."], "structure": {"cell": {"a": 6.404, "b": 11.106, "c": 6.496, "beta": 109.42}, "sites": [["Sc", "4i", 0.2583, 0, 0.2765], ["Sc", "8j", 0.2447, 0.166, 0.732], ["Se", "4g", 0, 0.1652, 0], ["S", "2c", 0, 0, 0.5], ["S", "4h", 0, 0.3305, 0.5]], "relaxed_in": "r²SCAN", "starting_structure": "a calculated one from the Alexandria database"}, "values": {"mean_charges_e": {"Sc": 1.43, "Se": -1.6, "S": -1.79}, "mean_basin_volumes_Å3": {"Sc": 13.8, "Se": 29.5, "S": 25.4}}, "ground_state": {"method": "r²SCAN", "program": "our DFT code", "energy_above_hull_meV_per_atom": 53, "magnetic_order": "none"}, "run_times": {"this_property": ["Our DFT code, r²SCAN single point with Bader charges (11 atoms, 8×8×8 k-mesh): 13 s on 16 vCPUs (AMD EPYC)."]}}